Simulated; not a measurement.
{"formula": "NiSO4·H2O", "space_group": "C2/c", "property": "relaxed structure and ground state", "method": {"name": "revPBE", "program": "dft", "in_general": "The crystal is relaxed with density functional theory in a plane-wave PAW code, using revPBE, a GGA functional, with spin. DFT starts from a learned potential's guess (PET-MAD or PET-OMat) where that lies near the starting structure, and from the starting structure too where the guess goes far. A few collinear magnetic orders are tried wherever a moment survives, and the relaxation keeps the starting symmetry unless such an order lowers it. All this is at 0 K, for perfectly ordered crystals, without zero-point energy, spin–orbit coupling, a Hubbard U or long-range dispersion forces."}, "structure": {"cell": {"a": 6.85, "b": 7.932, "c": 7.618, "beta": 115.5}, "sites": [["Ni", "4c", 0.25, 0.25, 0], ["H", "8f", 0.0891, 0.05, 0.707], ["S", "4e", 0, 0.417, 0.25], ["O", "4e", 0, 0.8759, 0.25], ["O", "8f", 0.02, 0.3095, 0.0983], ["O", "8f", 0.1998, 0.4729, 0.8399]], "relaxed_in": "revPBE", "starting_structure": "a measured one from the Crystallography Open Database", "before_relaxation": {"space_group": "C2/c", "cell": {"a": 6.804, "b": 7.618, "c": 7.399, "beta": 117.01}, "sites": [["Ni", "4c", 0.25, 0.25, 0], ["H", "8f", 0.065, 0.055, 0.706], ["S", "4e", 0, 0.4076, 0.25], ["O", "4e", 0, 0.8806, 0.25], ["O", "8f", 0.0178, 0.2977, 0.0953], ["O", "8f", 0.1995, 0.4789, 0.8445]]}}, "values": {"volume_Å3_per_atom": 10.38, "density_g_per_cm3": 3.07, "formation_energy_eV_per_atom": -0.977, "band_gap_eV": 1.61, "least_direct_gap_eV": 1.63, "magnetic_order": "antiferromagnetic", "net_spin_moment_μB_per_formula_unit": 0.0, "largest_atomic_spin_moment_μB": 1.61}, "measured": ["Measured at 113 K: a = 6.804 Å, b = 7.618 Å, c = 7.399 Å and β = 117.01° (Talla et al., American Mineralogist 105, 1472, 2020; COD 9017870). The relaxed volume is 9.3% larger. In the measured cell, the relaxed fractional coordinates put every atom but H within 0.10 Å of its measured place, and every H within 0.17 Å. A measured place of H is often rough, above all where it was found with X-rays, which hardly see H and put it too near the atom that it is bonded to."], "notes_on_the_results": {"notes": ["Relaxed NiSO₄·H₂O: space group C2/c, 18 atoms in the primitive cell, 10.38 Å³ per atom, 3.07 g/cm³", "Neighbours: Ni has 6 O (2 at 2.07, 2 at 2.09 and 2 at 2.18 Å) [NiO₆ octahedron, angles 87 to 93°]. H has 1 O at 1.00 Å, and faces 1 O at 1.74 Å (O–H···O 162°). S has 4 O (2 at 1.49 and 2 at 1.52 Å). O1 has 2 H at 1.00 Å (108° apart) and 2 Ni at 2.18 Å (Ni–O–Ni 125°). O2 has 1 S at 1.49 Å and 1 Ni at 2.07 Å (S–O–Ni 139°). O3 has 1 S at 1.52 Å and 1 Ni at 2.09 Å (S–O–Ni 130°). The shortest Ni–Ni distance is 3.87 Å.", "DFT ends in this structure both from the starting structure and from a learned potential's guess.", "Formation energy: −0.977 eV per atom, from ferromagnetic fcc Ni (space group Fm-3m), H₂ molecules, orthorhombic S₈ (space group Fddd) and O₂ molecules.", "Magnetism: antiferromagnetic, with no net moment. Spins are opposed in all of the Ni–Ni pairs at 3.87 Å and in all at 5.24 Å. The spins form alternating (100) layers, 3.1 Å apart. The moments within atomic spheres, whose radii are about 0.4 of each atom's shortest bond and so grow with it, are Ni ±1.61, O2 ±0.04, O3 ±0.03 μB.", "This is the lowest state found from ten collinear starts. On the structure relaxed from parallel spins, rougher runs with fewer k-points give the states these energies in meV per Ni, by the share of Ni–Ni pairs that are opposed: this order (all at 3.87 Å and all at 5.24 Å), −8.8; all at 3.87 Å and half at 5.24 Å, −8.5; all at 3.87 Å and none at 5.24 Å, −6.5; half at 3.87 Å and all at 5.24 Å, −5.1; parallel, 0. With the full k-points, and relaxed only where that promised a gain, this state lies 8.7 meV per Ni below parallel spins. Relaxing this order promised next to no gain, so its structure is the one to which the parallel start relaxed. The list leaves out further states, from −4.0 up.", "Band gap (revPBE): 1.61 eV, indirect. The least direct gap is 1.63 eV. That is in the zone of the magnetic cell, which is twice as large as the crystal's primitive cell and folds its bands."]}, "run_times": {"this_calculation": ["revPBE single point, 12 runs: from 7 s (18 atoms, 36 k-points, light settings) to 21 s (36 atoms, 21 k-points, spin-polarised, light settings) on 4 vCPUs (Intel Xeon), summing to 2.6 min.", "revPBE single point, 6 runs (spin-polarised): from 7 s (36 atoms, 24 k-points, light settings) to 17 s (36 atoms, 120 k-points) on 16 vCPUs, summing to 62 s.", "revPBE relaxation, 2 runs (18 atoms, spin-polarised): 6 s (36 k-points, 9 steps) and 13 s (63 k-points, 8 steps) on 16 vCPUs.", "revPBE single point with band energies, 2 runs (36 atoms, 120 k-points, spin-polarised): 17 s (bands at 30 k-points) and 53 s (bands at 75 k-points) on 16 vCPUs.", "Together these used 51 vCPU-minutes."]}}